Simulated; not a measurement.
{"formula": "BaAgCuS2", "space_group": "Cmme", "property": "infrared spectrum", "method": {"name": "r²SCAN, from the harmonic vibrations at Γ and the Born charges", "program": "dft", "known_error": "In our tests of r²SCAN on 200 measured infrared and Raman lines of 41 crystals, half of the frequencies were within 1.6% and nine in ten within 7%, soft ones worst, but no intensity was compared with a measurement."}, "notes": ["By symmetry, the optical modes are 3Ag + 2B1g + 3B2g + 4B3g, seen in Raman spectra alone; 5B1u + 5B2u + 3B3u, seen in infrared spectra alone; and 2Au, seen in neither.", "Only a few kinds of bond are examined in naming a mode's motion, so it may also stretch others.", "The lines are at their harmonic, transverse frequencies. Stability away from Γ wasn't calculated. Intensities are areas, averaged over directions and for a mole of the formula as it's written. A relative one has the largest as 100, and is null where symmetry forbids the line. Brackets give the direction of the field that is absorbed. Only the main shares of the kinetic energy are given.", "The remaining notes are on the crystal's structure and ground state.", "r²SCAN puts Cu's and Ag's filled d levels too high, so such a compound's gap is typically 0.6 to 1.1 eV too narrow, and can close."], "structure": {"cell": {"a": 5.902, "b": 13.689, "c": 5.451}, "sites": [["Ag", "4a", 0.25, 0, 0], ["Ba", "4g", 0, 0.25, 0.2448], ["Cu", "4d", 0, 0, 0.5], ["S", "8m", 0, 0.1258, 0.741]], "relaxed_in": "r²SCAN", "starting_structure": "a calculated one from the Alexandria database"}, "values": {"infrared_active_lines": 13, "strongest_line_cm-1": 110, "its_intensity_km_per_mol": 383, "total_intensity_km_per_mol": 1277, "highest_polar_longitudinal_frequency_cm-1": 385, "lines": [{"frequency_cm-1": 28, "symmetry": "B1g", "relative_intensity": null, "raman_active": true, "kinetic_energy": "Ag 93%"}, {"frequency_cm-1": 37, "symmetry": "Au", "relative_intensity": null, "raman_active": false, "kinetic_energy": "Cu 100%"}, {"frequency_cm-1": 42, "symmetry": "B1u (∥ c)", "relative_intensity": 0, "raman_active": false, "kinetic_energy": "Ag 53%, Cu 35%"}, {"frequency_cm-1": 43, "symmetry": "B3u (∥ a)", "relative_intensity": 3, "raman_active": false, "kinetic_energy": "Ba 52%, Cu 40%"}, {"frequency_cm-1": 53, "symmetry": "B3g", "relative_intensity": null, "raman_active": true, "kinetic_energy": "Ba 93%"}, {"frequency_cm-1": 56, "symmetry": "B3u (∥ a)", "relative_intensity": 0, "raman_active": false, "kinetic_energy": "Ag 59%, Cu 36%"}, {"frequency_cm-1": 61, "symmetry": "B2g", "relative_intensity": null, "raman_active": true, "kinetic_energy": "Ag 94%"}, {"frequency_cm-1": 62, "symmetry": "B2u (∥ b)", "relative_intensity": 7, "raman_active": false, "kinetic_energy": "Cu 73%, S 19%", "motion": "shifts CuS₂ groups"}, {"frequency_cm-1": 77, "symmetry": "B1u (∥ c)", "relative_intensity": 4, "raman_active": false, "kinetic_energy": "Ba 47%, Cu 40%"}, {"frequency_cm-1": 87, "symmetry": "B2u (∥ b)", "relative_intensity": 0, "raman_active": false, "kinetic_energy": "Ag 56%, Cu 32%"}, {"frequency_cm-1": 91, "symmetry": "B2g", "relative_intensity": null, "raman_active": true, "kinetic_energy": "Ba 98%"}, {"frequency_cm-1": 93, "symmetry": "B3g", "relative_intensity": null, "raman_active": true, "kinetic_energy": "Ag 78%, S 16%"}, {"frequency_cm-1": 99, "symmetry": "Ag", "relative_intensity": null, "raman_active": true, "kinetic_energy": "Ba 98%"}, {"frequency_cm-1": 103, "symmetry": "B2u (∥ b)", "relative_intensity": 46, "raman_active": false, "kinetic_energy": "Ba 54%, Cu 30%"}, {"frequency_cm-1": 110, "symmetry": "B3u (∥ a)", "relative_intensity": 100, "raman_active": false, "kinetic_energy": "S 82%", "motion": "bends CuS₂ groups"}, {"frequency_cm-1": 116, "symmetry": "B1u (∥ c)", "relative_intensity": 17, "raman_active": false, "kinetic_energy": "Cu 63%, S 28%", "motion": "shifts CuS₂ groups"}, {"frequency_cm-1": 132, "symmetry": "B1g", "relative_intensity": null, "raman_active": true, "kinetic_energy": "S 93%", "motion": "turns CuS₂ groups"}, {"frequency_cm-1": 179, "symmetry": "B2g", "relative_intensity": null, "raman_active": true, "kinetic_energy": "S 94%", "motion": "turns CuS₂ groups"}, {"frequency_cm-1": 183, "symmetry": "B1u (∥ c)", "relative_intensity": 69, "raman_active": false, "kinetic_energy": "S 86%", "motion": "stretches Ag–S"}, {"frequency_cm-1": 196, "symmetry": "B3g", "relative_intensity": null, "raman_active": true, "kinetic_energy": "S 83%, Ag 17%", "motion": "turns CuS₂ groups"}, {"frequency_cm-1": 196, "symmetry": "Au", "relative_intensity": null, "raman_active": false, "kinetic_energy": "S 100%"}, {"frequency_cm-1": 206, "symmetry": "B2u (∥ b)", "relative_intensity": 38, "raman_active": false, "kinetic_energy": "S 90%", "motion": "stretches Ag–S"}, {"frequency_cm-1": 245, "symmetry": "Ag", "relative_intensity": null, "raman_active": true, "kinetic_energy": "S 98%", "motion": "turns CuS₂ groups"}, {"frequency_cm-1": 286, "symmetry": "B3g", "relative_intensity": null, "raman_active": true, "kinetic_energy": "S 100%", "motion": "stretches Cu–S symmetrically"}, {"frequency_cm-1": 335, "symmetry": "Ag", "relative_intensity": null, "raman_active": true, "kinetic_energy": "S 100%", "motion": "stretches Cu–S symmetrically"}, {"frequency_cm-1": 368, "symmetry": "B2u (∥ b)", "relative_intensity": 34, "raman_active": false, "kinetic_energy": "S 55%, Cu 45%", "motion": "stretches Cu–S antisymmetrically"}, {"frequency_cm-1": 379, "symmetry": "B1u (∥ c)", "relative_intensity": 15, "raman_active": false, "kinetic_energy": "S 60%, Cu 40%", "motion": "stretches Cu–S antisymmetrically"}]}, "ground_state": {"method": "r²SCAN", "program": "dft", "energy_above_hull_meV_per_atom": 37, "magnetic_order": "none"}, "notes_on_the_results": {"notes": ["The Born charges, as means over directions and each element's atoms, are 0.95 for Ag, 3.20 for Ba, 0.55 for Cu and −2.35 for S. A line's dipole needn't follow from the mean Born charges, since their principal values run from −0.02 to 0.88 for Cu."]}, "run_times": {"this_property": ["r²SCAN DFPT Γ-point phonons, permittivity and Born charges with their ground state (10 atoms, 80 k-points, further k-points of its own for the field's response): 56 s on 16 vCPUs (Intel Xeon)."]}}